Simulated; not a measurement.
{"formula": "TlNdMo2O8", "space_group": "P4/nnc", "property": "phonon spectrum", "method": {"name": "harmonic phonons by finite displacements in r²SCAN", "program": "Our DFT code for the forces and phonopy 4.13 for the interpolation, with our own scripts for the force constants and sums", "known_error": "In our tests of r²SCAN on insulators without moments, the highest optical frequency at Γ, without any longitudinal shift, was typically 1.3% from the measured one (91 crystals) and the entropy at 298 K 1.2% (62), with nine in ten within about 6 and 4%, but one soft polar mode was 30% too low."}, "notes": ["The force constants are from frozen waves at 6 distinct wavevectors, on a superlattice that is at least 12 Å across.", "The LO–TO splitting is from Born charges and ε∞ found by perturbation theory in our DFT code with r²SCAN.", "The sums over the modes are given whether or not the crystal survives to each temperature, and leave out anharmonicity and thermal expansion.", "The sums also lack the part of the 4f electrons that are held in the core.", "An instability between the calculated wavevectors could be missed, as could a weak one to a uniform strain.", "The Debye temperature is that of a Debye spectrum with the same mean frequency, and can lie far from the usual one, which rests on the sound waves.", "The dispersion's lines are in the reciprocal axes of the conventional cell, and run from Γ up to the wave that doubles the primitive cell. A point with * is interpolated, which is least sure for the lowest branches, and can make a real mode imaginary. At ζ = 0 the longitudinal modes have their shift for that direction.", "The vibrations are calculated without spin–orbit coupling, which can shift them with such heavy atoms.", "Our tests of these vibrations against measurement had no crystal with a partly filled 4f shell in the core.", "The remaining notes are on the crystal's structure and ground state.", "Nd is calculated as trivalent, with its 4f electrons held in the core, so their moment and levels are left out. Its PAW file is pslibrary's, regenerated with an added f projector that was set by agreement with VASP.", "The gap in r²SCAN is usually too narrow, but the 4f levels that are left out, above all Pr's and Tb's, can really lie inside a wide gap, and make the real one narrower still.", "The ground state's values with spin–orbit coupling are our DFT code's without it, plus the changes that VASP finds in r²SCAN, since our DFT code can't add it with our PAW files that hold 4f electrons in the core."], "values": {"has_imaginary_modes": false, "highest_frequency_cm-1": 939, "optical_frequencies_at_gamma_cm-1": [33, 33, 39, 39, 39, 44, 85, 85, 85, 85, 123, 123, 131, 138, 140, 140, 141, 142, 147, 147, 149, 155, 155, 181, 181, 185, 185, 188, 195, 196, 203, 203, 264, 272, 294, 300, 304, 314, 323, 323, 330, 330, 336, 339, 339, 346, 349, 349, 363, 376, 379, 396, 400, 791, 791, 794, 796, 802, 806, 806, 814, 814, 831, 831, 914, 916, 919, 924, 939], "frequencies_at_zone_boundary_cm-1": {"M": [29, 29, 34, 34, 39, 39, 60, 60, 84, 84, 87, 87, 95, 95, 109, 109, 121, 121, 135, 135, 146, 146, 153, 153, 164, 164, 168, 168, 196, 196, 210, 210, 210, 210, 219, 219, 296, 296, 316, 316, 317, 317, 324, 324, 332, 332, 333, 333, 353, 353, 377, 377, 380, 380, 380, 380, 786, 786, 805, 805, 811, 811, 814, 814, 818, 818, 918, 918, 918, 918, 918, 918], "Z": [31, 31, 31, 31, 40, 40, 53, 53, 53, 53, 81, 81, 114, 114, 114, 114, 133, 133, 140, 140, 140, 140, 164, 164, 164, 164, 183, 183, 192, 192, 198, 198, 198, 198, 224, 224, 291, 291, 308, 308, 312, 312, 326, 326, 326, 326, 344, 344, 344, 344, 371, 371, 377, 377, 392, 392, 795, 795, 796, 796, 796, 796, 825, 825, 825, 825, 917, 917, 918, 918, 934, 934], "X": [32, 32, 36, 36, 40, 40, 59, 59, 74, 74, 85, 85, 96, 96, 109, 109, 126, 126, 137, 137, 151, 151, 155, 155, 168, 168, 172, 172, 190, 190, 198, 198, 210, 210, 220, 220, 293, 293, 298, 298, 313, 313, 328, 328, 337, 337, 353, 353, 357, 357, 363, 363, 375, 375, 383, 383, 796, 796, 804, 804, 805, 805, 821, 821, 832, 832, 901, 901, 918, 918, 920, 920], "R": [33, 33, 33, 33, 43, 43, 55, 55, 61, 61, 101, 101, 107, 107, 110, 110, 123, 123, 125, 125, 150, 150, 156, 156, 166, 166, 177, 177, 189, 189, 198, 198, 214, 214, 216, 216, 294, 294, 302, 302, 315, 315, 320, 320, 342, 342, 346, 346, 362, 362, 367, 367, 374, 374, 379, 379, 798, 798, 803, 803, 808, 808, 819, 819, 832, 832, 900, 900, 919, 919, 920, 920], "A": [34, 34, 36, 36, 39, 39, 69, 69, 82, 82, 88, 88, 91, 91, 103, 103, 134, 134, 134, 134, 139, 139, 142, 142, 157, 157, 190, 190, 199, 199, 202, 202, 206, 206, 216, 216, 293, 293, 314, 314, 317, 317, 331, 331, 334, 334, 339, 339, 351, 351, 373, 373, 373, 373, 386, 386, 789, 789, 796, 796, 805, 805, 818, 818, 829, 829, 914, 914, 918, 918, 918, 918]}, "dispersion_cm-1": {"(ζ, 0, 0)": {"ζ = 0": [0, 0, 0, 33, 33, 39, 39, 44, 52, 85, 85, 85, 86, 123, 123, 131, 138, 140, 140, 141, 142, 147, 147, 149, 155, 173, 181, 185, 185, 188, 195, 195, 196, 203, 203, 264, 272, 294, 300, 304, 314, 323, 328, 330, 336, 339, 339, 346, 349, 349, 355, 363, 376, 379, 396, 400, 791, 794, 796, 799, 802, 806, 814, 814, 831, 831, 901, 914, 916, 919, 924, 939], "ζ = 1/4*": [24, 29, 33, 36, 37, 38, 42, 47, 59, 79, 88, 92, 96, 108, 112, 121, 124, 132, 134, 145, 147, 150, 150, 155, 157, 172, 178, 182, 183, 191, 197, 198, 203, 203, 211, 241, 281, 293, 302, 305, 314, 316, 323, 329, 336, 340, 346, 350, 353, 356, 363, 364, 371, 381, 383, 394, 793, 795, 798, 800, 812, 812, 812, 812, 828, 835, 900, 916, 916, 919, 923, 925], "ζ = 1/2": [32, 32, 36, 36, 40, 40, 59, 59, 74, 74, 85, 85, 96, 96, 109, 109, 126, 126, 137, 137, 151, 151, 155, 155, 168, 168, 172, 172, 190, 190, 198, 198, 210, 210, 220, 220, 293, 293, 298, 298, 313, 313, 328, 328, 337, 337, 353, 353, 357, 357, 363, 363, 375, 375, 383, 383, 796, 796, 804, 804, 805, 805, 821, 821, 832, 832, 901, 901, 918, 918, 920, 920]}, "(ζ, ζ, 0)": {"ζ = 0": [0, 0, 0, 33, 33, 39, 39, 44, 52, 85, 85, 85, 86, 123, 123, 131, 138, 140, 140, 141, 142, 147, 147, 149, 155, 173, 181, 185, 185, 188, 195, 195, 196, 203, 203, 264, 272, 294, 300, 304, 314, 323, 328, 330, 336, 339, 339, 346, 349, 349, 355, 363, 376, 379, 396, 400, 791, 794, 796, 799, 802, 806, 814, 814, 831, 831, 901, 914, 916, 919, 924, 939], "ζ = 1/4*": [30, 34, 34, 36, 36, 41, 45, 52, 71, 80, 86, 90, 93, 104, 112, 120, 124, 125, 126, 136, 145, 152, 154, 159, 161, 174, 175, 176, 189, 191, 197, 204, 206, 208, 209, 229, 290, 294, 304, 311, 315, 319, 321, 324, 335, 342, 342, 347, 349, 363, 368, 370, 371, 373, 383, 389, 790, 797, 797, 803, 807, 809, 814, 814, 817, 841, 907, 916, 917, 917, 919, 922], "ζ = 1/2": [29, 29, 34, 34, 39, 39, 60, 60, 84, 84, 87, 87, 95, 95, 109, 109, 121, 121, 135, 135, 146, 146, 153, 153, 164, 164, 168, 168, 196, 196, 210, 210, 210, 210, 219, 219, 296, 296, 316, 316, 317, 317, 324, 324, 332, 332, 333, 333, 353, 353, 377, 377, 380, 380, 380, 380, 786, 786, 805, 805, 811, 811, 814, 814, 818, 818, 918, 918, 918, 918, 918, 918]}, "(0, 0, ζ)": {"ζ = 0": [0, 0, 0, 33, 33, 39, 39, 39, 49, 85, 85, 85, 85, 123, 123, 131, 138, 140, 140, 141, 142, 147, 147, 155, 155, 181, 181, 185, 185, 188, 195, 196, 198, 203, 203, 264, 281, 294, 300, 304, 314, 323, 323, 330, 330, 336, 339, 339, 348, 349, 349, 363, 376, 379, 396, 400, 791, 791, 794, 796, 806, 806, 814, 814, 831, 831, 914, 916, 919, 924, 926, 939], "ζ = 1/4*": [21, 21, 33, 33, 33, 39, 42, 42, 54, 70, 70, 99, 99, 113, 121, 121, 131, 136, 139, 139, 149, 149, 154, 154, 165, 174, 174, 190, 192, 192, 194, 194, 202, 202, 203, 249, 285, 297, 299, 305, 313, 324, 324, 327, 329, 329, 341, 341, 347, 347, 358, 366, 377, 382, 391, 398, 792, 792, 794, 796, 802, 802, 819, 819, 830, 830, 915, 916, 919, 921, 930, 937], "ζ = 1/2": [31, 31, 31, 31, 40, 40, 53, 53, 53, 53, 81, 81, 114, 114, 114, 114, 133, 133, 140, 140, 140, 140, 164, 164, 164, 164, 183, 183, 192, 192, 198, 198, 198, 198, 224, 224, 291, 291, 308, 308, 312, 312, 326, 326, 326, 326, 344, 344, 344, 344, 371, 371, 377, 377, 392, 392, 795, 795, 796, 796, 796, 796, 825, 825, 825, 825, 917, 917, 918, 918, 934, 934]}}, "density_of_states": {"bin_width_cm-1": 50, "percent_of_modes": [9, 9, 12, 14, 6, 3, 13, 12, 0, 0, 0, 0, 0, 0, 0, 4, 10, 0, 8]}, "mean_frequency_cm-1": 346, "mean_frequency_by_element_cm-1": {"Tl": 37, "Nd": 135, "Mo": 291, "O": 425}, "debye_temperature_of_the_mean_frequency_K": 664, "widest_gap_cm-1": 386, "branch_groups": [{"branches": 36, "range_cm-1": [0, 264], "kinetic_energy_percent": {"O": 45, "Mo": 22, "Tl": 17, "Nd": 16}}, {"branches": 20, "range_cm-1": [272, 400], "kinetic_energy_percent": {"O": 92}}, {"branches": 10, "range_cm-1": [786, 841], "kinetic_energy_percent": {"O": 79, "Mo": 21}}, {"branches": 6, "range_cm-1": [899, 939], "kinetic_energy_percent": {"O": 94}}], "zero_point_energy_meV_per_atom": 64.3, "vibrational_free_energy_meV_per_atom": {"50 K": 64, "100 K": 60, "200 K": 45, "298 K": 23, "600 K": -83, "1000 K": -278}, "vibrational_entropy_J_per_K_mol_atoms": {"50 K": 3.8, "100 K": 9.3, "200 K": 18.7, "298 K": 25.8, "600 K": 40.6, "1000 K": 52.7}, "isochoric_heat_capacity_J_per_K_mol_atoms": {"50 K": 5.5, "100 K": 10.6, "200 K": 16.3, "298 K": 19.2, "600 K": 22.9, "1000 K": 24.1}, "isochoric_specific_heat_at_298_K_J_per_g_K": 0.344, "mean_on_site_force_constant_N_per_m": {"Tl": 21, "Nd": 190, "Mo": 941, "O": 245}, "rms_displacement_along_one_axis_at_298_K_Å": {"Tl": 0.169, "Nd": 0.08, "Mo": 0.084, "O": 0.113}, "rms_displacement_along_one_axis_at_0_K_Å": {"Tl": 0.048, "Nd": 0.033, "Mo": 0.036, "O": 0.064}, "rms_displacement_by_axis_at_298_K_Å": {"Tl": {"c": 0.168, "perpendicular to c": 0.169}, "Nd": {"c": 0.079, "perpendicular to c": 0.08}, "Mo": {"c": 0.077, "perpendicular to c": 0.088}, "O": {"c": 0.113, "perpendicular to c": 0.113}}}, "structure": {"origin_choice": 2, "cell": {"a": 6.291, "c": 9.58}, "sites": [["Tl", "2a", 0.25, 0.25, 0.25], ["Nd", "2b", 0.25, 0.25, 0.75], ["Mo", "4d", 0.25, 0.75, 0], ["O", "16k", 0.0569, 0.6341, 0.1107]], "relaxed_in": "r²SCAN", "starting_structure": "a calculated one from the Materials Project"}, "ground_state": {"method": "r²SCAN", "program": "our DFT code", "energy_above_hull_meV_per_atom": 0, "magnetic_order_without_4f_moments": "none"}, "notes_on_the_results": {"notes": ["The optical frequencies at Γ are without the shift of the longitudinal modes, which takes none above the highest.", "The zone's boundary is listed only where a wave doubles the cell. The softest mode there has 84% of its kinetic energy on Tl, and moves the atoms mostly along c. Tl moves furthest."]}, "run_times": {"this_property": ["Our DFT code, r²SCAN single point, 13 runs (24 atoms, 32 k-points): 21 to 54 s each on 4 vCPUs (AMD EPYC), summing to 7.1 min.", "Our DFT code, r²SCAN single point, 34 runs (48 atoms, 16 k-points): 18 to 47 s each on 16 vCPUs (AMD EPYC), summing to 21 min.", "Our DFT code, r²SCAN DFPT permittivity and Born charges with their ground state (24 atoms, 36 k-points): 95 s on 16 vCPUs (AMD EPYC).", "phonopy, phonon spectrum and thermal properties from given force constants (24 atoms): 4 s on 4 vCPUs (AMD EPYC).", "phonopy, phonon density of states from given force constants (24 atoms): 2 s on 4 vCPUs (AMD EPYC).", "phonopy, phonon dispersion from given force constants (24 atoms): 2 s on 4 vCPUs (AMD EPYC).", "Together these used 6.5 vCPU-hours."]}}